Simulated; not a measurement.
{"formula": "Sr2CeMgS5", "space_group": "Cmc2_1", "property": "refractive index and optical absorption", "method": {"name": "r²SCAN by independent particles, moved to HSE06's gap, without excitons, local fields, phonons or spin–orbit coupling", "program": "dft", "known_error": "In our tests on 54 crystals with direct gaps over 1.2 eV, it missed the refractive index measured below the gap by 3% on average, while Abbe numbers were about a quarter too high, and absorption near the edge was often only half the measured."}, "notes": ["The onsets share the error of HSE06's gap. In our three tests on gaps that end in an empty f level, HSE06 without spin–orbit coupling lay 0 to 1.1 eV above the measured optical gap.", "Coordinates of k are in the reciprocal axes of the conventional cell.", "The remaining notes are on the crystal's structure and ground state.", "r²SCAN leaves the 4f electron of trivalent Ce at the Fermi level, which can make an insulator a metal. A partly filled 4f shell has several states in r²SCAN, and a calculation can end in one that is up to 0.1 eV per atom above the lowest."], "caution": "Some of these results are doubtful; see the notes after them.", "values": {"refractive_index_at_long_wavelengths": 2.36, "electronic_permittivity": 5.55, "refractive_index_at_589_nm": 2.61, "refractive_index_at_589_nm_by_polarisation": {"along a": 2.67, "along b": 2.68, "along c": 2.49}, "birefringence_at_long_wavelengths": 0.116, "birefringence_at_589_nm": 0.185, "abbe_number": null, "onset_of_direct_absorption_at_1_per_μm_eV": 2.35, "onset_above_band_gap_eV": 0.44, "onset_of_direct_absorption_at_10_per_μm_eV": 2.67, "direct_absorption_at_589_nm_per_μm": 0, "efficiency_of_an_ideal_solar_cell_0.5_μm_thick_by_direct_absorption_percent": 12.4}, "structure": {"cell": {"a": 4.125, "b": 17.093, "c": 12.55}, "sites": [["Sr", "4a", 0, 0.1036, 0], ["Sr", "4a", 0, 0.1258, 0.3856], ["Ce", "4a", 0, 0.2136, 0.6753], ["Mg", "4a", 0, 0.4779, 0.2235], ["S", "4a", 0, 0.0579, 0.6338], ["S", "4a", 0, 0.2817, 0.0296], ["S", "4a", 0, 0.3052, 0.3152], ["S", "4a", 0, 0.3713, 0.6856], ["S", "4a", 0, 0.4979, 0.9107]], "relaxed_in": "r²SCAN", "starting_structure": "a calculated one from the Alexandria database"}, "ground_state": {"method": "r²SCAN", "program": "dft", "energy_above_hull_meV_per_atom": 45, "magnetic_order": "none"}, "notes_on_the_results": {"notes": ["Every transition is moved up by 1.11 eV, which makes the least direct gap 2.20 eV, as in HSE06. The band gap in HSE06 is 1.91 eV, and without phonons nothing is absorbed between the two.", "The transition across r²SCAN's least direct gap, at the zone-boundary point k = (0, 1, 0), is forbidden or nearly so: its Kane energy 2|p|²/m is under 0.01 eV. The first transition at that point whose mean Kane energy is 1 eV or more lies 2.60 eV higher.", "Some polarisation reaches 1 per μm at 2.34 eV, and at 2.43 eV all of them do, a spread of 0.09 eV. By axis, it is first reached at 2.34 eV along a, 2.34 eV along b and 2.43 eV along c.", "Up to 9 eV, the mean ε₂, smoothed by 0.1 eV, has peaks of 4.5 at 3.0 eV and 8.0 at 7.8 eV.", "The mean index rises by 0.3934 from 656 to 486 nm, for an Abbe number of 4.1, which doesn't count, since the crystal absorbs at or near those wavelengths.", "Sunlight (AM1.5G) offers 16.7 mA/cm² above the band gap of 1.91 eV, of which a film 500 nm thick on a mirror, with no reflection at its front, absorbs 8.4 by direct transitions. With only the radiative loss of a perfect absorber with that gap, a film's efficiency would be 12.4%. That is as uncertain as the absorption near the edge.", "The shift exceeds the gap that it corrects, so the strength of the absorption near the edge is uncertain. r²SCAN misplaces the f levels of Ce, so the transitions from or to them are unreliable.", "Spin–orbit coupling, which is left out, narrows the least direct gap by 0.15 eV, and may move the onsets by as much. The absorption at 589 nm could then be much stronger.", "The remaining notes are on the crystal's structure and ground state.", "At its size, the gap in r²SCAN is typically 20 to 40% too narrow, by our tests, and can be under half the real one.", "Its Ce comes out tetravalent, with no moment, which is doubtful in a compound without N, O, F or Cl: in our tests Ce was trivalent in all 30 such compounds that had a gap and a measured structure, though most of their formulas ask for that. So the real crystal, if it exists, may have moments on Ce, and then a narrower gap or none, whatever the method's usual error."]}, "run_times": {"this_property": ["HSE06 single point with band energies (18 atoms, 60 k-points, bands at 4 k-points): 3.9 min on 32 vCPUs (Intel Xeon).", "r²SCAN single point with independent-particle optics (18 atoms, 81 k-points, 197 bands, k·p interpolation between the k-points): 2.0 min on 4 vCPUs (Intel Xeon).", "r²SCAN single point with independent-particle optics (18 atoms, 81 k-points, 1 k-point for the optics, 71 empty bands): 60 s on 4 vCPUs (Intel Xeon).", "Together these used 2.3 vCPU-hours."]}}